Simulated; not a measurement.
{"title": "Selective deposition: binding and first reactions of Si(nPr)(OMe)₃ [trimethoxy(propyl)silane] on TiN(111), with a full layer of O in the places of the next N, and H on one O in three", "notation": "A star marks what is bound to the surface. nPr is propyl and OMe is methoxo.", "series": [{"series": "Selective deposition: Si(nPr)(OMe)₃ [trimethoxy(propyl)silane] on each surface", "what_changes": "the surface"}, {"series": "Selective deposition: each inhibitor on TiN(111), with a full layer of O in the places of the next N, and H on one O in three", "what_changes": "the inhibitor"}], "method": {"slab": "The slab was cut from the bulk crystal, with 7 atomic layers, of which 4 are Ti. The lowest 3 are held at the bulk's places. A held layer of O covers its back. For this record DFT relaxed all but the 48 held atoms of the slab's 112 (Ti₄₈N₃₆H₄O₂₄), in a periodic cell of 10.35 by 10.35 Å at 120° (0.93 nm²) that is 32.5 Å high.", "dft": "Plane-wave PAW DFT, with a cutoff of 540 eV (around which the plane waves fade out), a 3×3 mesh of k-points shifted from Γ by 0.5 and 0.5 of a step, Gaussian smearing of 0.2 eV and a dipole correction. Each gas is one molecule in a box, at the same cutoff. Structures were converged on r²SCAN+rVV10's own forces, to 0.03 eV/Å unless a doubt says otherwise, by our optimiser, in which a learned potential only chooses the next point. Each energy is then a single point with a search for lower electronic states, magnetic ones included. The values in optB88-vdW, rev-vdW-DF2 and RPBE are such single points on r²SCAN+rVV10's structures, and not those methods' own minima or saddles. RPBE has no dispersion term, so can put a state that dispersion binds, as it does a large adsorbed molecule, far too high.", "search_for_poses": "Poses of the whole molecule were proposed by the learned potential PET-MAD-S 1.6.0 and another learned potential, from 240 starts and by brief heating. DFT relaxed 7 of the lowest. The bound state is the lowest that stayed whole, of those and of the reactions' own starts, and a lower one may exist.", "search_for_reactions": "The sorts of reaction were chosen by rule, from the molecule's groups and the face's sites. Each was searched with the potential PET-MAD (PET-MAD-S 1.6, learned from r²SCAN without spin), with D3(BJ) added, from many docked starts at a few sites of each kind and from the lowest poses, by climbing from half-made bonds and by driving them. DFT followed the likeliest paths of the likeliest sorts, going by their tops and by how firmly their products are held. A product is its own path's, and a lower one may lie at another site. A saddle has a negative curvature in DFT, and was followed down on both sides. No barrier was searched for between the gas, the bound state and a path's own start. A lower path, or another reaction altogether, may exist.", "warnings": "The optimiser's points go through the program's interface for dynamics, which can warn of a trajectory's energy whenever the search jumps to an unrelated structure. A real change of electronic state at a given structure shows against its single point, and is then listed as a doubt.", "states": "All of these are r²SCAN+rVV10's, unless a key names another method. An atom's number is its place in the cell, and a bonded neighbour is any atom within about 1.3 times the sum of the covalent radii, which at a saddle can be a mere contact. Energies count from the surface before the step, with any arriving gas far away. An imaginary wavenumber is from DFT's curvature along a direction that the optimiser's model gave, so its size is a lower limit. Where a molecule has no bound empty level, its LUMO is a state of its box. The dipole is the whole cell's, and is positive where its positive end is on top. Lists of vibrations hold the other atoms still, and so can give a smaller imaginary one. Positions are those of the molecule and the atoms that hold it, with the vacuum along +z."}, "known_errors": ["This method's transition states missed our check against measurements: r²SCAN+rVV10 put 18 of 19, mostly of small molecules on silicon and metals, lower against the gas than experiments do, and was off by 0.38 eV on average (76% of their mean size, or 3.7 decades in a rate at 250 °C), and rev-vdW-DF2 by 0.30 eV (59%). A second check judged r²SCAN+rVV10's mean errors by pass marks that we fixed beforehand. Its measurements are mostly of small molecules, and its desorptions mostly of weakly bound ones, near 200 K. The 55 free-energy barriers to desorption from metals were 22% off, mostly too high, which passes, but is no better than guessing one value for all (rev-vdW-DF2 was 30% off, mostly too low, and misses). Without Au and Ag r²SCAN+rVV10's error is 32%, which would miss. The 31 on bare oxides and graphite were 18% off, which passes (rev-vdW-DF2 was 29% off, and misses). The 20 prefactors of desorption were 1.5 decades off, mostly too high, which only just passes, but is no better than guessing one value for all. The 16 free-energy barriers to a first reaction on metals were 26% off, mostly too low, which misses (rev-vdW-DF2 was 26% off, mostly too low, and misses). The 14 free-energy barriers to a layer's decomposition on metals were 51% off, mostly too high, which misses, and is no better than guessing one value for all (rev-vdW-DF2 was 50% off, and misses). The worst was four times too high, in a perfect layer that left its fragments no free site, and 3 more layers gave no value. The 10 chances that a precursor reacts at a collision were 4.2 decades off, too high in 8, which misses, and is no better than guessing one value for all (rev-vdW-DF2 was 4.0 decades off, too high in 8, and misses). About half of those references are our estimates from the dose that saturates a face, whereas the calculation is for its best site. The 12 chances that H₂ or CH₄ reacts at a collision with a metal were 1.6 decades off, too high in 12, which passes (rev-vdW-DF2 was 1.0 decades off, too high in 10, and passes). The 43 full layers' densities were 27% off, which misses. On metals the outcome was right for 42 of 43 molecules that react on heating, and 18 of 27 that leave whole, which misses. Another 5 of its slowest cases hadn't ended. No rate was checked for a precursor of Mo, Ru or Hf, on a native oxide, or for any precursor on a layer.", "In r²SCAN+rVV10, 39 bound states moved by 0.02 eV on average (1% of the binding), and by 0.2 eV at most. The tops of 34 fastest reactions moved by 0.11 eV (11% of the barrier): four were lower by 0.1 to 0.5 eV, and three were higher, the worst by 0.8 and 1.2 eV. Once a slower reaction's top fell by 0.5 eV, which made it the fastest. Both searches share their potentials and their rules for sites, so they can miss the same path.", "Outside the rates, energies are electronic ones, extrapolated to no smearing, with no zero-point, thermal or entropy terms and no spin–orbit coupling. They hold for this slab and coverage, and the slab's size wasn't varied for this case.", "The face is one ideal slab, without steps, defects or impurities other than any that its description names, and it carries one such molecule in each cell.", "These are calculated steps on ideal slabs, and no forecast of whether or where a film grows, even where the methods agree. A rule that we built on such steps called 22 of 50 published cases of selective deposition rightly (44%), where always saying “no selectivity” gets 25.", "Our oxidised TiN ends in a closed, ordered layer, in which each O is bonded to three Ti, with no terminal OH or open Ti. In r²SCAN+rVV10 at 250 °C, eight inhibitors reacted 3 to 26 decades more slowly on it than on our amorphous TiO₂, so a real, disordered oxide on TiN may be far more reactive."], "doubts": ["The full, ordered layer is an idealised ending.", "Some of these results are doubtful; see the notes after them."], "binding": {"value": {"quantity": "adsorption energy, which is negative where it binds. With its sign turned it's the barrier to desorption, if none lies in the way of adsorption", "eV": {"r²SCAN+rVV10": -1.26, "optB88-vdW": -1.44, "rev-vdW-DF2": -1.17, "RPBE": 0.06}, "agreement": "The slab's 3 methods with dispersion agree on the sign, and span 0.27 eV, or 21% of r²SCAN+rVV10's value. RPBE, without dispersion, has the opposite sign to r²SCAN+rVV10."}, "relaxed_poses_above_the_lowest_in_r²SCAN+rVV10_eV": "0.00, 0.01, 0.01, 0.01, 0.02, 0.05, 0.06. These are the relaxations' own energies, before any search for a lower magnetic state.", "held_by": "2 hydrogen bonds between its O and the face's H", "shortest_distances_Å": {"its O to the face's H": 1.64}, "states": {"the surface alone": {"bonded_neighbours_Å": {"H86": "O85 0.96", "H97": "O96 0.96"}, "bader_charges_e": {"H86": 0.61, "H97": 0.61}, "work_function_eV": 3.53, "dipole_e_Å": 1.23}, "the free molecule": {"bonded_neighbours_Å": {"Si113": "O135 1.63, O130 1.63, O125 1.64, C116 1.85", "O130": "C129 1.42, Si113 1.63", "O135": "C134 1.42, Si113 1.63"}, "bader_charges_e": {"Si113": 3.23, "O130": -1.41, "O135": -1.42}, "homo_lumo_gap_eV": {"r²SCAN+rVV10": 6.5}}, "the bound molecule": {"bonded_neighbours_Å": {"H86": "O100 0.99", "H97": "O96 0.98", "Si113": "O125 1.64, O130 1.64, O135 1.64, C116 1.84", "O130": "C129 1.44, Si113 1.64", "O135": "C134 1.44, Si113 1.64"}, "bader_charges_e": {"H86": 0.65, "H97": 0.65, "Si113": 3.21, "O130": -1.41, "O135": -1.41, "sum over the atoms from the gas": 0.06}, "work_function_eV": 2.7, "dipole_e_Å": 1.65}}, "vibrations": {"method": "r²SCAN+rVV10, harmonic, with imaginary wavenumbers written as negative", "moving_atoms": "C6H18O6Si", "zero_point_energy_less_the_reactants_eV": 0.06, "wavenumbers_per_cm": [3272, 3190, 3111, 3111, 3108, 3097, 3097, 3088, 3072, 3054, 3049, 3036, 3016, 3011, 2999, 2997, 2990, 2988, 1506, 1501, 1499, 1497, 1492, 1490, 1487, 1485, 1480, 1478, 1477, 1472, 1426, 1383, 1357, 1334, 1244, 1233, 1214, 1206, 1203, 1181, 1180, 1179, 1112, 1085, 1075, 1051, 1043, 1021, 999, 920, 909, 904, 848, 831, 818, 783, 767, 679, 648, 520, 500, 475, 463, 439, 415, 402, 393, 389, 365, 358, 350, 302, 282, 278, 257, 209, 183, 172, 136, 126, 114, 105, 95, 91, 85, 78, 73, 67, 54, 53, 30, 20, -14]}, "positions_Å": "H86 -2.65 4.58 16.34; O96 -5.18 3.00 15.37; H97 -5.15 3.07 16.35; O100 -2.59 4.48 15.36; Si113 -4.22 4.61 18.68; C114 -6.28 8.29 18.53; C115 -5.19 7.28 18.86; C116 -5.55 5.85 18.42; H117 -6.08 9.26 18.99; H118 -6.32 8.46 17.45; H119 -7.26 7.95 18.89; H120 -4.27 7.59 18.37; H121 -4.99 7.29 19.94; H122 -6.46 5.51 18.93; H123 -5.78 5.84 17.34; C124 -4.79 4.24 21.27; O125 -3.81 4.43 20.26; H126 -5.41 3.36 21.07; H127 -5.45 5.11 21.35; H128 -4.28 4.10 22.22; C129 -3.99 1.95 18.23; O130 -4.72 3.18 18.03; H131 -3.81 1.79 19.29; H132 -4.60 1.15 17.82; H133 -3.04 1.98 17.69; C134 -1.88 6.00 18.27; O135 -2.79 4.94 17.94; H136 -1.95 6.24 19.33; H137 -0.87 5.66 18.03; H138 -2.10 6.87 17.65"}, "reactions": [{"sort": "exchange of its OMe with the face's O–H", "equation": "O–H* + Si(nPr)(OMe)₃ → O–Si(nPr)(OMe)₂* + MeOH", "reacting_bonds": {"where_the_path's_search_began": "at an O atom bonded to three Ti, with the proton of a neighbour, an OH bonded to three Ti", "bonds_to_form": ["H94–O125", "Si113–O95"], "bonds_to_break": ["O93–H94", "Si113–O125"]}, "outcome": "One saddle was found on the path.", "values": [{"quantity": "barrier, from the bound molecule to the highest saddle", "eV": {"r²SCAN+rVV10": 0.93, "optB88-vdW": 1.02, "rev-vdW-DF2": 0.98, "RPBE": 1.69}, "agreement": "The slab's 3 methods with dispersion span 0.09 eV, or 10% of r²SCAN+rVV10's value."}, {"quantity": "energy of the highest saddle, from the reactants apart", "eV": {"r²SCAN+rVV10": -0.33, "optB88-vdW": -0.42, "rev-vdW-DF2": -0.19, "RPBE": 1.74}, "agreement": "The slab's 3 methods with dispersion agree on the sign, and span 0.23 eV, or 70% of r²SCAN+rVV10's value. RPBE, without dispersion, has the opposite sign to r²SCAN+rVV10."}, {"quantity": "reaction energy with all the products on the surface, from the reactants apart", "eV": {"r²SCAN+rVV10": -1.38, "optB88-vdW": -1.58, "rev-vdW-DF2": -1.25, "RPBE": 0.41}, "agreement": "The slab's 3 methods with dispersion agree on the sign, and span 0.33 eV, or 24% of r²SCAN+rVV10's value. RPBE, without dispersion, has the opposite sign to r²SCAN+rVV10."}, {"quantity": "reaction energy with the by-product in the gas, from the reactants apart", "eV": {"r²SCAN+rVV10": -0.77, "optB88-vdW": -0.91, "rev-vdW-DF2": -0.69, "RPBE": 0.47}, "agreement": "The slab's 3 methods with dispersion agree on the sign, and span 0.22 eV, or 29% of r²SCAN+rVV10's value. RPBE, without dispersion, has the opposite sign to r²SCAN+rVV10."}, {"quantity": "desorption energy of the by-product, which includes the surface's relaxation afterwards, with no barrier searched for", "eV": {"r²SCAN+rVV10": 0.61, "optB88-vdW": 0.67, "rev-vdW-DF2": 0.57, "RPBE": 0.06}, "agreement": "The slab's 3 methods with dispersion agree on the sign, and span 0.10 eV, or 16% of r²SCAN+rVV10's value. RPBE, without dispersion, has the same sign as r²SCAN+rVV10."}], "states": [{"state": "the path's start", "is": "a minimum", "energy_eV": -0.93, "lengths_Å": {"H94–O125": 1.91, "Si113–O95": 3.31, "O93–H94": 0.97, "Si113–O125": 1.64}, "bonded_neighbours_Å": {"O93": "H94 0.97, Ti83 2.11, Ti79 2.13, Ti82 2.14", "H94": "O93 0.97", "O95": "Ti80 1.96, Ti83 1.97, Ti75 1.97", "Si113": "O135 1.62, O125 1.64, O130 1.65, C116 1.87", "O125": "C124 1.43, Si113 1.64"}, "bader_charges_e": {"O93": -1.33, "H94": 0.64, "O95": -1.22, "Si113": 3.22, "O125": -1.4, "sum over the atoms from the gas": 0.04}, "work_function_eV": 2.77, "dipole_e_Å": 1.62}, {"state": "the saddle", "is": "a saddle", "energy_eV": -0.33, "lengths_Å": {"H94–O125": 1.41, "Si113–O95": 2.06, "O93–H94": 1.03, "Si113–O125": 1.71}, "angles_deg": {"O93–H94–O125": 171, "Si113–O125–H94": 132, "O125–Si113–O95": 81}, "imaginary_wavenumber_per_cm": 83, "bonded_neighbours_Å": {"O93": "H94 1.03, Ti82 2.06, Ti79 2.08, Ti83 2.09", "H94": "O93 1.03", "O95": "Si113 2.06, Ti80 2.09, Ti83 2.10, Ti75 2.13", "Si113": "O130 1.68, O135 1.70, O125 1.71, O95 2.06, C116 1.92", "O125": "C124 1.43, Si113 1.71"}, "bader_charges_e": {"O93": -1.35, "H94": 0.66, "O95": -1.38, "Si113": 3.22, "O125": -1.38}, "work_function_eV": 3.29, "dipole_e_Å": 1.35}, {"state": "the path's end", "is": "a minimum", "energy_eV": -1.38, "lengths_Å": {"H94–O125": 0.97, "Si113–O95": 1.67, "O93–H94": 2.94, "Si113–O125": 5.46}, "bonded_neighbours_Å": {"O93": "Ti79 1.96, Ti82 1.97, Ti83 1.99", "H94": "O125 0.97", "O95": "Si113 1.67, Ti83 2.16, Ti80 2.17, Ti75 2.18", "Si113": "O135 1.64, O130 1.66, O95 1.67, C116 1.85", "O125": "H94 0.97, C124 1.42"}, "bader_charges_e": {"O93": -1.23, "H94": 0.59, "O95": -1.56, "Si113": 3.2, "O125": -1.14}, "work_function_eV": 3.48, "dipole_e_Å": 1.25}, {"state": "the surface after the step", "is": "a minimum", "lengths_Å": {"Si113–O95": 1.66}, "bonded_neighbours_Å": {"O93": "Ti79 1.96, Ti82 1.96, Ti83 1.98", "O95": "Si113 1.66, Ti83 2.17, Ti80 2.18, Ti75 2.18", "Si113": "O135 1.65, O130 1.66, O95 1.66, C116 1.85"}, "bader_charges_e": {"O93": -1.23, "O95": -1.56, "Si113": 3.21}, "work_function_eV": 3.14, "dipole_e_Å": 1.43}, {"state": "the leaving gas", "is": "a molecule of CH₄O", "lengths_Å": {"H94–O125": 0.96}, "bonded_neighbours_Å": {"H94": "O125 0.96", "O125": "H94 0.96, C124 1.42"}, "bader_charges_e": {"H94": 0.56, "O125": -1.11}, "homo_lumo_gap_eV": {"r²SCAN+rVV10": 6.42}}], "vibrations_at_its_top": {"method": "r²SCAN+rVV10, harmonic, with imaginary wavenumbers written as negative", "moving_atoms": "C6H19O4Si", "zero_point_energy_less_the_reactants_eV": 0.03, "wavenumbers_per_cm": [3137, 3102, 3095, 3093, 3083, 3081, 3078, 3072, 3061, 3035, 3020, 3013, 3012, 3004, 3001, 2993, 2859, 2784, 2412, 1506, 1503, 1500, 1498, 1495, 1493, 1490, 1485, 1481, 1474, 1470, 1467, 1452, 1400, 1361, 1325, 1237, 1220, 1213, 1211, 1204, 1178, 1176, 1169, 1153, 1084, 1070, 1067, 1045, 1038, 1038, 1029, 1007, 961, 926, 875, 871, 818, 746, 712, 691, 651, 615, 514, 455, 451, 435, 399, 383, 342, 300, 292, 287, 264, 222, 219, 191, 181, 161, 158, 152, 148, 130, 120, 111, 85, 78, 69, 60, 33, -83]}, "positions_Å": {"the saddle": "Ti75 3.38 11.94 14.24; Ti79 0.80 7.45 14.24; Ti80 0.90 10.39 14.24; Ti82 3.48 5.92 14.27; Ti83 3.48 9.01 14.22; O93 2.58 7.47 15.30; H94 2.53 7.96 16.20; O95 2.58 10.42 15.48; Si113 2.50 10.48 17.54; C114 5.39 9.74 18.92; C115 4.14 9.45 19.74; C116 2.92 10.33 19.41; H117 6.23 9.13 19.26; H118 5.25 9.52 17.85; H119 5.69 10.79 19.00; H120 3.87 8.40 19.59; H121 4.38 9.55 20.80; H122 2.07 9.97 19.99; H123 3.10 11.34 19.80; C124 1.71 7.84 18.20; O125 2.34 8.79 17.33; H126 2.41 7.02 18.38; H127 0.82 7.46 17.71; H128 1.44 8.29 19.15; C129 -0.15 10.63 18.17; O130 0.99 11.22 17.54; H131 -0.98 11.33 18.07; H132 -0.41 9.69 17.68; H133 0.04 10.46 19.23; C134 3.71 12.91 18.02; O135 3.64 11.71 17.26; H136 2.71 13.21 18.36; H137 4.37 12.79 18.88; H138 4.10 13.69 17.36", "the surface after the step": "Ti75 3.41 11.98 14.19; Ti79 0.85 7.46 14.32; Ti80 0.84 10.40 14.19; Ti82 3.46 5.98 14.32; Ti83 3.49 8.91 14.24; O93 2.58 7.47 15.25; O95 2.59 10.43 15.49; Si113 2.56 10.48 17.15; C114 5.30 8.89 18.52; C115 4.08 8.09 18.08; C116 2.76 8.88 18.05; H117 6.16 8.23 18.64; H118 5.56 9.65 17.78; H119 5.13 9.39 19.48; H120 4.26 7.66 17.10; H121 3.94 7.24 18.76; H122 1.95 8.23 17.70; H123 2.50 9.16 19.09; C129 0.02 10.41 18.23; O130 1.10 11.13 17.61; H131 -0.81 11.11 18.33; H132 -0.29 9.58 17.59; H133 0.32 10.05 19.21; C134 3.45 12.81 18.29; O135 3.70 11.59 17.57; H136 2.71 13.42 17.77; H137 3.11 12.59 19.30; H138 4.40 13.35 18.34"}}], "rates": {"about": "Rates are by transition-state theory, from each named method's energies on r²SCAN+rVV10's structures, with a value for each temperature. The spread is the range of the methods' logarithms. rev-vdW-DF2 and optB88-vdW are close kin, so their agreement shows little. Gases are ideal, with their translation, rigid rotation, symmetry number and spin. Calculated vibrations are r²SCAN+rVV10's harmonic ones, of the whole molecule and of the surface's light atoms that it engages. A small imaginary one counts as real, and any under 50 cm⁻¹ is raised to that. Every site is taken to cover 0.2 nm², to match the calculated one, to ignore its neighbours and to trap each molecule that strikes it while it's empty. Desorption follows from that by detailed balance. “At once” marks a constant over kT/h, about 10¹³ s⁻¹, where this theory fails and no spread is given. A reaction's rate is how fast an unreacted site is converted for good, if that were its only reaction. A product can fall back until its by-product leaves, or until a further step uses it up, which is assumed to take a second. Only the time that a site spends unreacted is counted, so a rate can exceed that step's. The rate includes the wait for a molecule, so it can't exceed the collisions, and methods that all reach that limit may still differ on the barrier. Tunnelling, other conformers and a weakly bound molecule's free gliding are left out, so the spread isn't the whole error. These are single steps on an ideal face, and not rates of growth.", "celsius": [150, 250, 350, 450], "gas_pressure_Pa": 10, "log10_collisions_with_a_site_per_second": [4.3, 4.3, 4.2, 4.2], "the_whole_molecule": {"vibrations": "calculated", "entropy_of_adsorption_J_per_mol_K_at_250_C_and_1_bar": -217, "desorption": {"log10_prefactor_per_second_at_250_C": 19.4, "arrhenius_activation_energy_eV_at_250_C": {"r²SCAN+rVV10": 1.16, "rev-vdW-DF2": 1.07, "optB88-vdW": 1.34}, "log10_rate_constant_per_second": {"r²SCAN+rVV10": [5.5, 8.2, 10.0, 11.2], "rev-vdW-DF2": [6.6, 9.0, 10.7, 11.9], "optB88-vdW": [3.4, 6.4, 8.5, 10.0], "spread": [3.2, 2.6, 2.2, 1.9]}}, "log10_share_of_sites_taken_if_it_did_not_react": {"r²SCAN+rVV10": [-1.3, -3.9, -5.7, -7.0], "rev-vdW-DF2": [-2.3, -4.8, -6.5, -7.7], "optB88-vdW": [0.0, -2.2, -4.3, -5.8], "spread": [2.3, 2.6, 2.2, 1.9]}}, "reactions": [{"equation": "O–H* + Si(nPr)(OMe)₃ → O–Si(nPr)(OMe)₂* + MeOH", "vibrations": "calculated", "over_its_transition_state_from_the_bound_molecule": {"log10_prefactor_per_second_at_250_C": 9.5, "arrhenius_activation_energy_eV_at_250_C": {"r²SCAN+rVV10": 0.84, "rev-vdW-DF2": 0.9, "optB88-vdW": 0.94}, "log10_rate_constant_per_second": {"r²SCAN+rVV10": [-0.6, 1.3, 2.6, 3.6], "rev-vdW-DF2": [-1.3, 0.8, 2.1, 3.2], "optB88-vdW": [-1.7, 0.4, 1.9, 2.9], "spread": [1.1, 0.9, 0.7, 0.7]}}, "log10_reverse_rate_constant_per_second": {"r²SCAN+rVV10": [-2.1, 0.1, 1.6, 2.7], "rev-vdW-DF2": [-2.3, -0.1, 1.4, 2.5], "optB88-vdW": [-3.5, -1.0, 0.7, 1.9], "spread": [1.4, 1.1, 0.9, 0.8]}, "desorption_of_its_by_product": {"log10_prefactor_per_second_at_250_C": 15.6, "arrhenius_activation_energy_eV_at_250_C": {"r²SCAN+rVV10": 0.5, "rev-vdW-DF2": 0.46, "optB88-vdW": 0.57}, "log10_rate_constant_per_second": {"r²SCAN+rVV10": [9.5, 10.7, 11.5, 12.0], "rev-vdW-DF2": [10.0, 11.1, 11.8, 12.3], "optB88-vdW": [8.7, 10.0, 10.9, 11.5], "spread": [1.3, 1.1, 0.9, 0.8]}}, "log10_chance_that_a_colliding_molecule_reacts_before_it_leaves": {"r²SCAN+rVV10": [-6.1, -6.9, -7.3, -7.7], "rev-vdW-DF2": [-7.9, -8.3, -8.5, -8.7], "optB88-vdW": [-5.1, -6.0, -6.6, -7.1], "spread": [2.8, 2.3, 1.9, 1.6]}, "log10_rate_per_site_per_second": {"r²SCAN+rVV10": [-1.9, -2.6, -3.1, -3.5], "rev-vdW-DF2": [-3.6, -4.0, -4.3, -4.5], "optB88-vdW": [-1.8, -1.8, -2.4, -2.9], "spread": [1.8, 2.2, 1.9, 1.6]}}]}, "notes_on_the_results": {"doubts": ["One of the face's protons moved to, or well towards, another atom under the bound molecule. The binding includes that, and no barrier to it was searched for."]}, "run_times": ["placing of the adsorbate's starts, by geometry alone: 6 s on 4 vCPUs (AMD EPYC).", "relaxations with a learned potential, and not DFT, 2 runs (138 atoms): 2 to 71 s each on one shared H100.", "anneals by molecular dynamics, and relaxations with a learned potential, and not DFT, 2 runs (132 to 138 atoms): 16 to 63 s each on one shared H100.", "search for poses with the learned potential PET-MAD-S 1.6.0 and D3 (138 atoms): 1,978 s on 16 vCPUs (AMD EPYC).", "r²SCAN+rVV10 relaxation, with the learned potential PET-MAD choosing the steps, 12 runs (112 to 138 atoms): 139 to 748 s each on 16 vCPUs (AMD EPYC).", "r²SCAN+rVV10 single point, with a search for lower electronic states, 9 runs (112 to 138 atoms): 655 to 1,777 s each on 16 vCPUs (AMD EPYC, Intel Xeon).", "r²SCAN+rVV10 relaxation of a molecule in the DFT code, with the learned potential PET-MAD choosing the steps, 2 runs (6 to 26 atoms): 19 to 47 s each on 8 vCPUs (AMD EPYC).", "r²SCAN+rVV10 single point of a molecule in the DFT code, with a search for lower electronic states, 2 runs (6 to 26 atoms): 34 to 46 s each on 8 vCPUs (AMD EPYC, Intel Xeon).", "search for the step's paths with the learned potential PET-MAD and D3(BJ) (138 atoms): 6,406 s on 16 vCPUs (AMD EPYC).", "r²SCAN+rVV10 search for saddles and their ends in the DFT code, with the learned potential PET-MAD choosing the steps (138 atoms): 7,389 s on 16 vCPUs (AMD EPYC).", "rev-vdW-DF2 single point of a molecule in the DFT code, with a search for lower electronic states, 2 runs (6 to 26 atoms): 24 to 29 s each on 8 vCPUs (AMD EPYC, Intel Xeon).", "optB88-vdW single point of a molecule in the DFT code, with a search for lower electronic states, 2 runs (6 to 26 atoms): 21 to 28 s each on 8 vCPUs (AMD EPYC, Intel Xeon).", "RPBE single point of a molecule in the DFT code, with a search for lower electronic states, 2 runs (6 to 26 atoms): 16 s each on 8 vCPUs (AMD EPYC, Intel Xeon).", "rev-vdW-DF2 single point, with a search for lower electronic states, 2 runs (112 to 138 atoms): 356 to 385 s each on 16 vCPUs (AMD EPYC).", "optB88-vdW single point, with a search for lower electronic states, 2 runs (112 to 138 atoms): 299 to 642 s each on 16 vCPUs (AMD EPYC).", "RPBE single point, with a search for lower electronic states, 2 runs (112 to 138 atoms): 316 to 420 s each on 16 vCPUs (AMD EPYC).", "rev-vdW-DF2 single points on 4 structures in the DFT code, with a search for lower electronic states (138 atoms): 1,617 s on 16 vCPUs (AMD EPYC).", "optB88-vdW single points on 4 structures in the DFT code, with a search for lower electronic states (138 atoms): 1,459 s on 16 vCPUs (AMD EPYC).", "RPBE single points on 4 structures in the DFT code, with a search for lower electronic states (138 atoms): 2,039 s on 16 vCPUs (AMD EPYC).", "r²SCAN+rVV10 force constants by finite differences in the DFT code, 14 runs (112 to 138 atoms): 1,215 to 4,179 s each on 16 vCPUs (AMD EPYC).", "r²SCAN+rVV10 force constants by finite differences in the DFT code, 2 runs (6 to 26 atoms): 240 to 1,872 s each on 8 vCPUs (AMD EPYC, Intel Xeon)."]}